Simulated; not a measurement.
{"material": "monolayer antimonene on Mg(0001)", "family": "contacts to monolayer semiconductors", "design": {"channel": "antimonene", "contact": "Mg", "face": null}, "system": "monolayer antimonene on Mg(0001)", "channel": "antimonene", "contact": "Mg", "contact_structure": "hcp", "contact_face": "(0001)", "method": "One unstrained sheet on a slab of the contact, relaxed in r²SCAN+rVV10 by our DFT code, with 0.1 eV of Gaussian smearing, from a structure that the learned potential PET-MAD had chosen and relaxed. The free sheet's HSE06 band edges, with spin–orbit shifts from r²SCAN in VASP, are placed by the electrostatic potential at the sheet's innermost atoms. The values are the cells' weighted mean.", "check_against_measurements": {"summary": "Against published spectra of 18 monolayers on clean conductors (such as those of Bruix et al.), hole barriers were 0.20 eV off (root mean square, and 0.64 at worst), and the change from one channel to another 0.13 eV off, while three monolayer transistors' electron barriers (Xing et al. and Liu et al.) were 0.16 to 0.63 eV under the calculated ones. The change from one contact to another is much less sure: in those spectra it was 0.23 eV off, no better than predicting no change (0.20), and in devices, mostly of thicker flakes that were calculated as one sheet, it was 0.34 eV off against 0.42, a gain that rests on one laboratory's series, with only 5 of 14 large calculated changes measured at half their size or more. One more measured contact gave no result, as its relaxation didn't settle. A later comparison, with one spectrum each of MoSSe, WSSe, PtTe₂, phosphorene, arsenene and PbI₂ (such as that of Sakano et al.), was worse: their hole barriers were 0.38 eV off (0.73 for phosphorene), and a change of channel 0.41 eV, against 0.73 for predicting none. Beyond those, only the dichalcogenides of Mo and W, PtSe₂, InSe and GaSe were compared. The other properties, the metallic compounds and most of the other contacts weren't.", "properties": {"electron barrier": {"bar": "missed, with an error of 0.23 eV in a change of contact in spectra, against 0.20 for predicting no change, though it met the bar in devices and, over all the spectra, for a change of channel", "least_change_taken_as_resolved": "0.45 eV"}, "hole barrier": {"bar": "missed, with an error of 0.23 eV in a change of contact in spectra, against 0.20 for predicting no change, though it met the bar in devices and, over all the spectra, for a change of channel", "least_change_taken_as_resolved": "0.45 eV"}}, "failed": {"a barrier's change between two contacts, against spectra": "an error in a change of 0.23 eV, against a bar of 0.40 and 0.20 for predicting no change, though it beat that against devices"}}, "limits": "This is an ideal, clean and static contact to an undoped sheet, unlike a metal that is evaporated straight onto one. The free sheet's edges are moved rigidly, which leaves out the contact's screening of the gap and the mixing of their states. Barriers read from transistors can be far lower. Only pure Fe, Co and Ni have spin, and no charge density wave is looked for, though a contact's free top layer can relax into one. The sheet can shift one thin slab's work function by up to about 0.3 eV.", "caution": "Some of these results are doubtful; see the notes after them.", "definitions": "The electron barrier is the sheet's conduction edge less the Fermi level, and the hole barrier the Fermi level less its valence edge. The spacing is between the two facing planes of atoms. The work of separation parts the two without letting either relax.", "free_sheet": {"structure": "buckled honeycomb", "lattice_A": [4.071, 4.071], "ionisation_energy_eV": 4.9, "electron_affinity_eV": 3.431}, "values": {"electron_barrier_eV": 0.684, "hole_barrier_eV": 0.785, "work_function_of_slab_underside_eV": 3.926, "vacuum_level_change_on_adding_sheet_eV": 0.232, "rigid_work_of_separation_J_per_m2": 0.469, "spacing_between_outer_planes_A": 2.794}, "cells": [{"contact_thickness": "4 planes", "contact_strains": [-0.0204, -0.0204], "area_A2": 100.45, "weight": 0.5, "values": {"electron_barrier_eV": 0.671, "hole_barrier_eV": 0.798, "work_function_of_slab_underside_eV": 3.915, "vacuum_level_change_on_adding_sheet_eV": 0.238, "rigid_work_of_separation_J_per_m2": 0.467, "spacing_between_outer_planes_A": 2.781}, "largest_force_eV_per_A": 0.025, "structure_from_learned_potential": {"cell_A": [[-2.035, 10.576, 0.0], [-8.141, -7.051, 0.0], [0.0, 0.0, 26.425]], "symbols": ["Sb", "Sb", "Sb", "Sb", "Sb", "Sb", "Sb", "Sb", "Sb", "Sb", "Sb", "Sb", "Sb", "Sb", "Mg", "Mg", "Mg", "Mg", "Mg", "Mg", "Mg", "Mg", "Mg", "Mg", "Mg", "Mg", "Mg", "Mg", "Mg", "Mg", "Mg", "Mg", "Mg", "Mg", "Mg", "Mg", "Mg", "Mg", "Mg", "Mg", "Mg", "Mg", "Mg", "Mg", "Mg", "Mg", "Mg", "Mg", "Mg", "Mg", "Mg", "Mg", "Mg", "Mg", "Mg", "Mg", "Mg", "Mg", "Mg", "Mg", "Mg", "Mg"], "positions_A": [[-9.582, 1.314, 17.592], [-7.588, 2.482, 19.395], [-11.644, 4.784, 17.625], [-9.611, 6.002, 19.282], [-7.518, 4.826, 17.707], [-5.498, 6.008, 19.4], [-9.586, 8.333, 17.533], [-7.547, 9.473, 19.285], [-3.478, 4.785, 17.758], [-1.401, 6.015, 19.296], [-5.489, 8.324, 17.598], [-3.477, 9.495, 19.315], [-7.568, 11.892, 17.752], [-5.501, 13.01, 19.425], [0.023, -0.005, 14.949], [-1.038, 5.292, 14.878], [-2.03, 2.386, 14.867], [-3.046, -0.553, 14.916], [-4.096, -3.534, 14.878], [-3.08, 7.63, 14.933], [-4.095, 4.706, 14.861], [-5.068, 1.776, 14.861], [-6.094, -1.166, 14.89], [-7.114, -4.119, 14.904], [-7.116, 4.087, 14.857], [-8.116, 1.153, 14.884], [-3.392, 9.401, 12.275], [-2.374, 4.113, 12.275], [-3.392, 1.175, 12.275], [-4.41, -1.763, 12.275], [-7.463, 5.875, 12.275], [-4.41, 6.463, 12.275], [-5.428, 3.525, 12.275], [-6.445, 0.588, 12.275], [-7.463, -2.35, 12.275], [-8.48, -5.288, 12.275], [-8.48, 2.938, 12.275], [-9.498, 0.0, 12.275], [0.0, 0.0, 9.645], [-1.018, 5.288, 9.645], [-2.035, 2.35, 9.645], [-3.053, -0.588, 9.645], [-4.071, -3.525, 9.645], [-3.053, 7.638, 9.645], [-4.071, 4.7, 9.645], [-5.088, 1.763, 9.645], [-6.106, -1.175, 9.645], [-7.124, -4.113, 9.645], [-7.124, 4.113, 9.645], [-8.141, 1.175, 9.645], [-3.392, 9.401, 7.0], [-2.374, 4.113, 7.0], [-3.392, 1.175, 7.0], [-4.41, -1.763, 7.0], [-7.463, 5.875, 7.0], [-4.41, 6.463, 7.0], [-5.428, 3.525, 7.0], [-6.445, 0.588, 7.0], [-7.463, -2.35, 7.0], [-8.48, -5.288, 7.0], [-8.48, 2.938, 7.0], [-9.498, 0.0, 7.0]]}, "structure_after_dft": {"cell_A": [[-2.035, 10.576, 0.0], [-8.141, -7.051, 0.0], [0.0, 0.0, 26.425]], "symbols": ["Sb", "Sb", "Sb", "Sb", "Sb", "Sb", "Sb", "Sb", "Sb", "Sb", "Sb", "Sb", "Sb", "Sb", "Mg", "Mg", "Mg", "Mg", "Mg", "Mg", "Mg", "Mg", "Mg", "Mg", "Mg", "Mg", "Mg", "Mg", "Mg", "Mg", "Mg", "Mg", "Mg", "Mg", "Mg", "Mg", "Mg", "Mg", "Mg", "Mg", "Mg", "Mg", "Mg", "Mg", "Mg", "Mg", "Mg", "Mg", "Mg", "Mg", "Mg", "Mg", "Mg", "Mg", "Mg", "Mg", "Mg", "Mg", "Mg", "Mg", "Mg", "Mg"], "positions_A": [[-9.558, 1.299, 17.598], [-7.602, 2.443, 19.43], [-11.677, 4.818, 17.644], [-9.596, 6.024, 19.192], [-7.482, 4.765, 17.767], [-5.515, 6.02, 19.436], [-9.596, 8.336, 17.437], [-7.569, 9.446, 19.198], [-3.529, 4.751, 17.838], [-1.389, 5.99, 19.234], [-5.493, 8.285, 17.597], [-3.475, 9.493, 19.254], [-7.54, 11.928, 17.821], [-5.485, 12.994, 19.492], [-0.001, 0.0, 14.925], [-1.038, 5.292, 14.859], [-2.029, 2.368, 14.874], [-3.052, -0.579, 14.902], [-4.094, -3.529, 14.877], [-3.064, 7.64, 14.912], [-4.073, 4.705, 14.905], [-5.089, 1.76, 14.9], [-6.096, -1.168, 14.874], [-7.117, -4.119, 14.886], [-7.129, 4.111, 14.884], [-8.129, 1.159, 14.883], [-3.392, 9.401, 12.275], [-2.374, 4.113, 12.275], [-3.392, 1.175, 12.275], [-4.41, -1.763, 12.275], [-7.463, 5.875, 12.275], [-4.41, 6.463, 12.275], [-5.428, 3.525, 12.275], [-6.445, 0.588, 12.275], [-7.463, -2.35, 12.275], [-8.48, -5.288, 12.275], [-8.48, 2.938, 12.275], [-9.498, 0.0, 12.275], [0.0, 0.0, 9.64], [-1.018, 5.288, 9.64], [-2.035, 2.35, 9.64], [-3.053, -0.588, 9.64], [-4.071, -3.525, 9.64], [-3.053, 7.638, 9.64], [-4.071, 4.7, 9.64], [-5.088, 1.763, 9.64], [-6.106, -1.175, 9.64], [-7.124, -4.113, 9.64], [-7.124, 4.113, 9.64], [-8.141, 1.175, 9.64], [-3.392, 9.401, 6.999], [-2.374, 4.113, 6.999], [-3.392, 1.175, 6.999], [-4.41, -1.763, 6.999], [-7.463, 5.875, 6.999], [-4.41, 6.463, 6.999], [-5.428, 3.525, 6.999], [-6.445, 0.588, 6.999], [-7.463, -2.35, 6.999], [-8.48, -5.288, 6.999], [-8.48, 2.938, 6.999], [-9.498, 0.0, 6.999]]}}, {"contact_thickness": "5 planes", "contact_strains": [-0.0204, -0.0204], "area_A2": 100.45, "weight": 0.5, "values": {"electron_barrier_eV": 0.696, "hole_barrier_eV": 0.773, "work_function_of_slab_underside_eV": 3.937, "vacuum_level_change_on_adding_sheet_eV": 0.226, "rigid_work_of_separation_J_per_m2": 0.472, "spacing_between_outer_planes_A": 2.806}, "largest_force_eV_per_A": 0.032, "structure_from_learned_potential": {"cell_A": [[-2.035, 10.576, 0.0], [-8.141, -7.051, 0.0], [0.0, 0.0, 29.035]], "symbols": ["Sb", "Sb", "Sb", "Sb", "Sb", "Sb", "Sb", "Sb", "Sb", "Sb", "Sb", "Sb", "Sb", "Sb", "Mg", "Mg", "Mg", "Mg", "Mg", "Mg", "Mg", "Mg", "Mg", "Mg", "Mg", "Mg", "Mg", "Mg", "Mg", "Mg", "Mg", "Mg", "Mg", "Mg", "Mg", "Mg", "Mg", "Mg", "Mg", "Mg", "Mg", "Mg", "Mg", "Mg", "Mg", "Mg", "Mg", "Mg", "Mg", "Mg", "Mg", "Mg", "Mg", "Mg", "Mg", "Mg", "Mg", "Mg", "Mg", "Mg", "Mg", "Mg", "Mg", "Mg", "Mg", "Mg", "Mg", "Mg", "Mg", "Mg", "Mg", "Mg", "Mg", "Mg"], "positions_A": [[-9.582, 1.313, 20.204], [-7.587, 2.482, 22.006], [-11.644, 4.783, 20.236], [-9.61, 6.001, 21.893], [-7.518, 4.826, 20.318], [-5.497, 6.007, 22.011], [-9.586, 8.333, 20.145], [-7.546, 9.474, 21.897], [-3.478, 4.784, 20.368], [-1.402, 6.013, 21.908], [-5.488, 8.324, 20.21], [-3.476, 9.494, 21.926], [-7.568, 11.891, 20.362], [-5.501, 13.01, 22.035], [0.023, -0.005, 17.558], [-1.038, 5.292, 17.488], [-2.03, 2.386, 17.477], [-3.046, -0.553, 17.526], [-4.096, -3.534, 17.488], [-3.081, 7.63, 17.543], [-4.095, 4.706, 17.472], [-5.068, 1.775, 17.472], [-6.094, -1.166, 17.5], [-7.114, -4.12, 17.514], [-7.117, 4.087, 17.468], [-8.117, 1.152, 17.494], [-3.392, 9.401, 14.89], [-2.374, 4.113, 14.89], [-3.392, 1.175, 14.89], [-4.41, -1.763, 14.89], [-7.463, 5.875, 14.89], [-4.41, 6.463, 14.89], [-5.428, 3.525, 14.89], [-6.445, 0.588, 14.89], [-7.463, -2.35, 14.89], [-8.48, -5.288, 14.89], [-8.48, 2.938, 14.89], [-9.498, 0.0, 14.89], [0.0, 0.0, 12.27], [-1.018, 5.288, 12.27], [-2.035, 2.35, 12.27], [-3.053, -0.588, 12.27], [-4.071, -3.525, 12.27], [-3.053, 7.638, 12.27], [-4.071, 4.7, 12.27], [-5.088, 1.763, 12.27], [-6.106, -1.175, 12.27], [-7.124, -4.113, 12.27], [-7.124, 4.113, 12.27], [-8.141, 1.175, 12.27], [-3.392, 9.401, 9.646], [-2.374, 4.113, 9.646], [-3.392, 1.175, 9.646], [-4.41, -1.763, 9.646], [-7.463, 5.875, 9.646], [-4.41, 6.463, 9.646], [-5.428, 3.525, 9.646], [-6.445, 0.588, 9.646], [-7.463, -2.35, 9.646], [-8.48, -5.288, 9.646], [-8.48, 2.938, 9.646], [-9.498, 0.0, 9.646], [0.0, 0.0, 7.0], [-1.018, 5.288, 7.0], [-2.035, 2.35, 7.0], [-3.053, -0.588, 7.0], [-4.071, -3.525, 7.0], [-3.053, 7.638, 7.0], [-4.071, 4.7, 7.0], [-5.088, 1.763, 7.0], [-6.106, -1.175, 7.0], [-7.124, -4.113, 7.0], [-7.124, 4.113, 7.0], [-8.141, 1.175, 7.0]]}, "structure_after_dft": {"cell_A": [[-2.035, 10.576, 0.0], [-8.141, -7.051, 0.0], [0.0, 0.0, 29.035]], "symbols": ["Sb", "Sb", "Sb", "Sb", "Sb", "Sb", "Sb", "Sb", "Sb", "Sb", "Sb", "Sb", "Sb", "Sb", "Mg", "Mg", "Mg", "Mg", "Mg", "Mg", "Mg", "Mg", "Mg", "Mg", "Mg", "Mg", "Mg", "Mg", "Mg", "Mg", "Mg", "Mg", "Mg", "Mg", "Mg", "Mg", "Mg", "Mg", "Mg", "Mg", "Mg", "Mg", "Mg", "Mg", "Mg", "Mg", "Mg", "Mg", "Mg", "Mg", "Mg", "Mg", "Mg", "Mg", "Mg", "Mg", "Mg", "Mg", "Mg", "Mg", "Mg", "Mg", "Mg", "Mg", "Mg", "Mg", "Mg", "Mg", "Mg", "Mg", "Mg", "Mg", "Mg", "Mg"], "positions_A": [[-9.571, 1.303, 20.284], [-7.598, 2.452, 22.083], [-11.671, 4.804, 20.323], [-9.601, 6.015, 21.884], [-7.493, 4.779, 20.423], [-5.514, 6.017, 22.086], [-9.596, 8.334, 20.146], [-7.564, 9.45, 21.89], [-3.516, 4.76, 20.49], [-1.394, 5.994, 21.922], [-5.49, 8.297, 20.279], [-3.48, 9.492, 21.957], [-7.547, 11.914, 20.476], [-5.49, 12.997, 22.134], [0.001, -0.001, 17.571], [-1.032, 5.293, 17.519], [-2.027, 2.368, 17.525], [-3.052, -0.58, 17.55], [-4.094, -3.528, 17.529], [-3.061, 7.638, 17.556], [-4.075, 4.706, 17.548], [-5.084, 1.759, 17.546], [-6.096, -1.172, 17.533], [-7.12, -4.117, 17.544], [-7.13, 4.106, 17.53], [-8.13, 1.157, 17.534], [-3.392, 9.401, 14.877], [-2.374, 4.113, 14.877], [-3.392, 1.175, 14.877], [-4.41, -1.763, 14.877], [-7.463, 5.875, 14.877], [-4.41, 6.463, 14.877], [-5.428, 3.525, 14.877], [-6.445, 0.588, 14.877], [-7.463, -2.35, 14.877], [-8.48, -5.288, 14.877], [-8.48, 2.938, 14.877], [-9.498, 0.0, 14.877], [0.0, 0.0, 12.247], [-1.018, 5.288, 12.247], [-2.035, 2.35, 12.247], [-3.053, -0.588, 12.247], [-4.071, -3.525, 12.247], [-3.053, 7.638, 12.247], [-4.071, 4.7, 12.247], [-5.088, 1.763, 12.247], [-6.106, -1.175, 12.247], [-7.124, -4.113, 12.247], [-7.124, 4.113, 12.247], [-8.141, 1.175, 12.247], [-3.392, 9.401, 9.611], [-2.374, 4.113, 9.611], [-3.392, 1.175, 9.611], [-4.41, -1.763, 9.611], [-7.463, 5.875, 9.611], [-4.41, 6.463, 9.611], [-5.428, 3.525, 9.611], [-6.445, 0.588, 9.611], [-7.463, -2.35, 9.611], [-8.48, -5.288, 9.611], [-8.48, 2.938, 9.611], [-9.498, 0.0, 9.611], [0.0, 0.0, 6.954], [-1.018, 5.288, 6.954], [-2.035, 2.35, 6.954], [-3.053, -0.588, 6.954], [-4.071, -3.525, 6.954], [-3.053, 7.638, 6.954], [-4.071, 4.7, 6.954], [-5.088, 1.763, 6.954], [-6.106, -1.175, 6.954], [-7.124, -4.113, 6.954], [-7.124, 4.113, 6.954], [-8.141, 1.175, 6.954]]}}], "notes_on_the_results": {"notes": ["some of the sheet's atoms lie about a bond's length from the contact's, so mixed states may lie in its gap"]}, "run_times": ["starting structure from the learned potential PET-MAD, 2 runs (62 to 74 atoms): 26 to 27 s each on 16 vCPUs (AMD EPYC).", "r²SCAN+rVV10 relaxation in our DFT code, 2 runs (62 to 74 atoms): 229 to 291 s each on 16 vCPUs (Intel Xeon).", "r²SCAN+rVV10 single point in our DFT code (62 atoms): 100 s on 16 vCPUs (Intel Xeon).", "r²SCAN+rVV10 single points on the whole and its two parts in our DFT code, 2 runs (62 to 74 atoms): 81 to 94 s each on 16 vCPUs (AMD EPYC, Intel Xeon).", "r²SCAN+rVV10 single point in our DFT code (74 atoms): 76 s on 60 vCPUs (AMD EPYC)."]}